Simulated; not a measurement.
{"film": "amorphous In–Ga–Zn oxide (In:Ga:Zn = 3:2:1)", "defect": "one added H", "method": "Plane-wave PAW DFT in VASP 6.6.1, with the potentials In_d, Ga_d_GW, Zn, O and H, at 450 eV, in a periodic amorphous cell of about 72 metal atoms, made self-consistent at the one k-point (¼, ¼, ¼). Each run begins with a rough one in PBEsol, which in a charged cell gives a BRMIX warning, as it starts from neutral atoms. Every run is a single point at a structure that r²SCAN relaxed in our DFT code, in a cell that a learned potential had quenched. A defect's structure is a minimum from a search about one site. It needn't be the lowest there, nor its charge the stable one. The cell has one defect for about 100 O, and a uniform background cancels any charge. Its O are matched to the perfect film's by the least movement, which also names any vacant site, and a distance from the defect is from the nearest of that site and its H. r²SCAN and LAK are meta-GGAs, and HSE06 is a screened hybrid. A quadrupole coupling, as NMR sees it, is C_Q = eQV_zz/h, where V_zz is the largest principal value in size of the electric field gradient at the nucleus, with the atoms at rest and no spin. η is that tensor's asymmetry, from 0 to 1, and near 1 the sign of C_Q means little. Q is 2.85783 for ²H, −25.58 for ¹⁷O, 772 for ¹¹⁵In, 107 for ⁷¹Ga and 122 for ⁶⁷Zn, in mb (Pyykkö, Mol. Phys. 116, 1328, 2018), the last good to 8%. The cores are frozen, so their polarisation is left out. The atoms described are any H, any hydroxyl's O, the nearest metal to any H on metal and, where electrons are trapped, the nearby metal or pair of metals whose spheres gain most s electrons in r²SCAN. Beside an H, those must also match the metals that hold the electrons in our DFT code. If that leaves no O or no metal, the most changed one is added, which is that within 4 Å whose 1s level the defect moves most, up or down. In, Ga and Zn count as bonded to O within 2.65, 2.35 and 2.5 Å, and to H within 2.45, 2.2 and 2.25, and H to O within 1.3.", "film's_making": "The film is modelled by 8 cubic, periodic and stoichiometric cells of 174 atoms, with no surface and no hydrogen of their own. A learned potential cooled each from a melt, at 10 K/ps from 1,900 to 700 K, at no pressure. r²SCAN relaxed the cells to zero pressure, though a cube keeps a shear stress of about 1 GPa, and aged them: it put a vacancy (neutral, and +2) or a proton at each O, or a hydride beside each metal atom, relaxed, undid that and relaxed again, and kept any form that was over 0.04 eV lower with no O–O or metal–metal bond. A wider search can still find lower ones. A sputtered or ALD film isn't made so, and its structure may differ.", "known_errors": "Against PySCF's r²SCAN with all electrons in 11 small molecules, the gradients at In, Ga and Zn were on average 10 to 12% too small with the usual potentials, and 2 to 4% with semicore ones, which free the next s and p shells. With either they were about 4% too small at O, and 3% too large at H. In four cells of amorphous InGaZnO₄, semicore potentials raised In's by 10%, Ga's by 9% and Zn's by 4%. No value here is corrected for that. In five defects' cells with the usual potentials, a cutoff of 600 eV or four k-points moved an element's in r²SCAN by under 1% on average. No larger cell was tried, and no second code has repeated a film.", "lab_check": "Against seven measured couplings of Zn, Ga and O in crystalline oxides and hydroxides, r²SCAN's median miss was 20%, which misses our bar of 15%, LAK's 20% and HSE06's 18%. r²SCAN's were 20 to 26% too small at three Ga, 43% at the one Zn, and up to 17% too large at three O. With semicore potentials, which we tried afterwards, its median miss was 18%. We found none at In or H, or in a film.", "series": "Quadrupole couplings: added H atoms in amorphous In–Ga–Zn oxide (In:Ga:Zn = 3:2:1)", "cell": {"name": "cell 4, site 167", "atoms_with_no_defect": "In36 Ga24 Zn12 O102", "side_Å": 13.03, "film's_density_g/cm³": 6.15}, "charge": "−1", "hydrogen_is": "a hydroxyl", "atoms_within_4_Å_of_the_defect_or_described_below,_by_their_numbers_in_this_cell,_xyz_in_Å": "H 174: 0.00 0.00 0.00; O 121: 0.31 -0.10 -0.94; O 129: -0.18 -0.45 1.66; Zn 65: 1.85 -1.18 0.10; Zn 63: -1.49 -0.74 -1.66; Zn 60: -2.06 -0.33 1.32; O 167: -1.87 1.40 -1.41; O 154: 0.86 2.64 0.84; O 163: -1.80 1.81 1.46; O 156: -2.68 -1.22 -0.23; In 3: 0.14 1.55 2.52; O 133: 2.99 0.45 0.43; In 21: 0.00 1.92 -2.40; Ga 56: 2.35 2.08 -0.05; Ga 43: -1.79 2.75 -0.09; Ga 59: 1.18 -2.06 -2.36; O 138: 1.98 2.13 -1.85; O 169: 2.04 -2.25 1.73; In 29: 0.25 -2.25 2.76; O 90: -0.63 -2.16 -2.86; O 94: -0.59 3.77 -1.13; O 80: 2.02 -0.79 -3.36", "about_this_form": ["This form is a minimum in r²SCAN, but not in HSE06. Relaxing it in HSE06 in our DFT code led to another structure, with a move of 1.2 Å and a formation energy about 0.3 eV lower. All values here, HSE06's included, are at r²SCAN's structure.", "In r²SCAN this form's highest filled level lies over the conduction edge or within 0.3 eV of it, so in a larger cell the band may take its electrons.", "Its H is bonded as at charge +1, and metals nearby trap the two further electrons. Except in Ga-rich films with no In, such forms nearly always lie over their site's form at +1 in HSE06, even with the Fermi level at the conduction edge."], "nuclei": [{"nucleus": "²H of atom 174", "is": "a hydroxyl's H", "neighbours_(and_how_many_O_each_metal_has)": "nearest O at 0.993 and 1.73 Å; its O has Zn at 2.04 Å (5 O), Zn at 2.15 Å (3 O), In at 2.51 Å (6 O)", "C_Q_MHz": {"r²SCAN": 0.216, "LAK": 0.214, "HSE06": 0.217}, "η": {"r²SCAN": 0.08, "LAK": 0.09, "HSE06": 0.08}}, {"nucleus": "¹⁷O of atom 121", "is": "a hydroxyl's O", "neighbours_(and_how_many_O_each_metal_has)": "Zn at 2.04 Å (5 O), Zn at 2.15 Å (3 O), In at 2.51 Å (6 O); H at 0.993 Å", "from_the_defect_Å": 0.99, "in_the_perfect_film": "Ga at 1.84 Å (4 O), Zn at 1.91 Å (4 O), Zn at 1.92 Å (5 O)", "moved_from_there_Å": 1.17, "in_the_perfect_film_in_r²SCAN": {"C_Q_MHz": 5.3, "η": 0.34}, "C_Q_MHz": {"r²SCAN": -4.43, "LAK": -4.81, "HSE06": -4.52}, "η": {"r²SCAN": 0.54, "LAK": 0.43, "HSE06": 0.51}}, {"nucleus": "⁶⁷Zn of atom 65", "is": "a metal with a share of the trapped electrons", "neighbours": "O at 1.96, 2.01 and 2.15 Å; nearest metal Ga at 2.70 Å", "from_the_defect_Å": 2.2, "in_the_perfect_film": "O at 1.91, 1.97, 1.99 and 2.02 Å; nearest metal In at 2.95 Å", "moved_from_there_Å": 0.69, "s_electrons_gained_in_r²SCAN": 0.05, "in_the_perfect_film_in_r²SCAN": {"C_Q_MHz": -15.3, "η": 0.74}, "C_Q_MHz": {"r²SCAN": 22.7, "LAK": 23.7, "HSE06": 23.2}, "η": {"r²SCAN": 0.39, "LAK": 0.34, "HSE06": 0.36}}, {"nucleus": "⁷¹Ga of atom 59", "is": "a metal with a share of the trapped electrons", "neighbours": "O at 1.81, 1.88 and 1.89 Å; nearest metal Zn at 2.70 Å", "from_the_defect_Å": 3.35, "in_the_perfect_film": "O at 1.82, 1.84, 1.86 and 1.87 Å; nearest metal Zn at 2.87 Å", "moved_from_there_Å": 0.42, "s_electrons_gained_in_r²SCAN": 0.05, "in_the_perfect_film_in_r²SCAN": {"C_Q_MHz": -10.8, "η": 0.65}, "C_Q_MHz": {"r²SCAN": 17.4, "LAK": 16.5, "HSE06": 17.6}, "η": {"r²SCAN": 0.26, "LAK": 0.24, "HSE06": 0.25}}], "other_atoms_within_4_Å": {"columns": "the atom (and its neighbours), its distance from the defect in Å, C_Q in MHz in the perfect film in r²SCAN, the same here in r²SCAN, LAK and HSE06, and η here in r²SCAN", "rows": ["O 129 (In2Zn, was In2Zn2) 1.73 2.53 2.56 2.42 2.65 0.64", "Zn 63 (5 O) 2.35 -27.3 15.9 16.2 16.1 0.66", "Zn 60 (4 O) 2.47 32.1 36.8 37.5 37.3 0.31", "O 167 (In2GaZn) 2.74 3.27 3.87 3.66 4.06 0.34", "O 154 (In2Ga, was In2Ga2) 2.90 2.52 4.48 4.20 4.73 0.33", "O 163 (In2GaZn) 2.94 -2.78 -3.16 -2.99 -3.31 0.37", "O 156 (GaZn2) 2.96 -3.85 4.44 4.05 4.64 0.88", "In 3 (6 O) 2.96 -236 219 217 229 0.90", "O 133 (Ga2Zn) 3.05 5.40 5.84 5.51 6.04 0.20", "In 21 (6 O, was 5 O) 3.08 151 141 139 150 0.92", "Ga 56 (4 O) 3.14 -11.3 14.2 14.2 14.8 0.66", "Ga 43 (4 O, was 5 O) 3.28 -24.1 23.6 23.8 24.3 0.85", "O 138 (In3Ga, was In2Ga) 3.45 3.27 -2.44 -2.30 -2.56 0.82", "O 169 (In2Zn) 3.50 4.49 5.39 4.94 5.66 0.28", "In 29 (5 O) 3.57 156 -117 -115 -122 0.82", "O 90 (InGaZn2) 3.64 3.90 -2.50 -2.35 -2.60 0.40", "O 94 (In3Ga) 3.98 1.31 -2.54 -2.47 -2.61 0.99", "O 80 (In2Ga) 3.99 5.32 5.40 5.01 5.60 0.37"]}, "run_times": ["r²SCAN ground state, with core levels and field gradients, in VASP, 2 runs (174 to 175 atoms): 476 to 548 s each on 16 vCPUs (AMD EPYC).", "LAK ground state, with core levels and field gradients, in VASP (175 atoms): 924 s on 16 vCPUs (AMD EPYC).", "HSE06 ground state, with core levels and field gradients, in VASP (175 atoms): 4,465 s on 16 vCPUs (AMD EPYC)."]}